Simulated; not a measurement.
{"material": "amorphous Ge₃₀Sb₂₁S₄₉", "nominal_atomic_percent": {"Ge": 30.0, "S": 49.0, "Sb": 21.0}, "how_its_cells_were_made": "A learned potential (a NEP) cooled 6 melts of about 100 atoms (starting temperature 1200 K) at 0.7 K/ps, under 0.3 GPa, and another, PET-MAD, annealed them. VASP, in r²SCAN+rVV10 without spin, then relaxed each glass's atoms and volume at 0 K. The melts were cooled under a load, which was chosen to bring six trial glasses near their measured densities. So fast a quench leaves more disorder than a real glass has, and the composition may really crystallise or unmix.", "cell": "Number 6 of 6. One cell's values scatter about the glass's.", "atoms_in_the_cell": {"Ge": 31, "S": 51, "Sb": 22}, "structure": {"method": "A learned potential's quench, last relaxed in r²SCAN+rVV10 by our DFT code.", "cubic_cell_side_angstrom": 13.982, "positions_angstrom": {"Ge": [[10.48, 5.81, 10.95], [12.39, 11.1, 8.03], [13.85, 2.14, 4.64], [5.78, 4.98, 9.41], [6.99, 7.07, 12.27], [3.68, 2.0, 5.15], [3.15, 2.72, 11.22], [5.17, 8.48, 1.05], [10.61, 4.76, 0.66], [12.14, 12.65, 0.99], [3.98, 12.92, 7.76], [13.68, 12.03, 10.82], [13.47, 9.62, 13.71], [3.38, 10.65, 7.01], [1.77, 12.44, 1.41], [8.82, 10.77, 6.76], [11.57, 3.37, 7.12], [2.21, 0.46, 11.5], [3.47, 2.14, 0.7], [7.87, 0.24, 11.98], [5.48, 1.7, 2.06], [10.73, 11.55, 4.15], [13.47, 7.29, 11.19], [2.38, 5.84, 9.67], [3.12, 7.29, 6.4], [1.89, 3.3, 3.81], [8.97, 3.86, 10.54], [5.89, 0.58, 10.45], [6.3, 13.17, 6.82], [11.23, 10.28, 12.74], [8.53, 5.33, 7.38]], "S": [[10.11, 11.37, 0.62], [7.17, 10.58, 11.21], [11.46, 12.21, 11.69], [8.14, 3.41, 8.46], [12.28, 10.59, 5.48], [4.06, 11.71, 1.78], [6.39, 6.64, 0.35], [2.83, 5.36, 7.54], [13.94, 7.44, 13.37], [0.04, 0.37, 11.43], [13.57, 3.74, 6.26], [8.85, 3.45, 0.46], [12.33, 2.7, 3.09], [12.63, 5.31, 10.63], [9.39, 1.86, 11.38], [7.64, 7.0, 8.55], [3.98, 10.58, 4.82], [10.44, 1.83, 6.01], [5.12, 3.29, 6.28], [4.16, 8.68, 7.84], [4.74, 2.53, 9.67], [9.13, 8.85, 5.56], [1.71, 0.19, 3.01], [7.05, 4.8, 11.5], [9.15, 12.54, 5.42], [10.14, 6.4, 13.14], [4.22, 3.44, 13.04], [4.21, 6.16, 10.89], [7.74, 5.36, 5.32], [0.88, 10.91, 12.6], [12.21, 9.0, 10.6], [1.19, 7.7, 9.79], [10.78, 5.5, 7.25], [11.76, 2.51, 9.13], [1.45, 3.97, 10.48], [11.08, 0.74, 0.21], [12.72, 13.4, 7.71], [12.59, 4.11, 13.88], [7.19, 0.21, 8.68], [5.08, 0.61, 3.98], [1.89, 3.51, 1.55], [13.37, 9.88, 1.95], [10.36, 5.51, 2.76], [4.08, 9.3, 13.01], [1.19, 10.54, 7.09], [2.84, 0.16, 13.73], [6.91, 10.16, 0.67], [10.03, 11.06, 8.58], [11.62, 13.31, 3.21], [6.1, 3.76, 2.71], [6.73, 10.87, 7.39]], "Sb": [[0.8, 5.84, 4.05], [2.2, 0.79, 7.04], [5.3, 8.81, 10.91], [0.44, 13.53, 5.08], [1.66, 9.8, 3.37], [5.17, 11.69, 13.64], [7.14, 11.04, 2.98], [10.03, 8.0, 9.4], [10.58, 0.52, 8.17], [13.26, 1.99, 0.95], [4.49, 6.56, 4.18], [7.16, 0.14, 0.66], [12.25, 7.08, 2.99], [0.79, 8.42, 5.8], [9.67, 9.74, 2.57], [7.07, 2.99, 4.86], [2.51, 7.25, 2.22], [11.62, 8.18, 5.83], [5.94, 9.03, 4.87], [8.9, 9.03, 11.82], [3.93, 12.68, 10.41], [9.41, 1.52, 1.9]]}}, "density": {"method": "The volume that VASP's r²SCAN+rVV10 gave after the learned potential's quench.", "known_error": "It was about 4% under the measured density in 32 chalcogenide glasses and films.", "g_per_cm3": 3.99}, "thermal_conductivity": {"method": "Calculated by the harmonic theory of Allen and Feldman, in r²SCAN+rVV10 without spin, by our plane-wave PAW DFT code. That relaxed the cell's atoms again at its volume, to 0.003 eV/Å, and found its force constants by perturbation theory, at 300 eV and Γ. They were interpolated to 4×4×4 wavevectors, with the long-ranged forces of the Born charges. A mode's diffusivity sums its couplings to the others by the heat flux, and we gave that sum's delta function a Gaussian's standard deviation of 0.49 meV, which is four spacings of the lower half of the modes. The modes have Bose–Einstein statistics, and the structure is frozen at every temperature. Anharmonicity, the long free paths of sound waves, any electrons' heat and a film's interfaces are left out.", "known_error": "It usually reads low, and it failed its check on changes. For about 35 chalcogenide glasses and films at room temperature, it gave a median of about 0.75 of the measured value, and 0.6 to 1.15 for eight in ten. Most bulk selenides read about 0.7, as did Ge₂Sb₂Te₅, the best-measured film, while one laboratory's films and two Te-rich glasses mostly read high. It followed the changes among bulk Ge–Ga–Se glasses, but among like tellurides it did worse than assuming none. Other temperatures are unchecked, and many such glasses soften or crystallise below 600 K.", "cautions": ["Some of these results are doubtful; see the notes after them."], "at_300_k_w_per_m_k": 0.214, "along_x_y_and_z_at_300_k_w_per_m_k": [0.236, 0.2, 0.206], "by_temperature_w_per_m_k": {"100 K": 0.18, "150 K": 0.198, "200 K": 0.207, "250 K": 0.211, "300 K": 0.214, "400 K": 0.217, "500 K": 0.219, "600 K": 0.219}, "notes_on_the_results": {"cautions": ["In this cell, some interpolated modes away from Γ are imaginary, and are left out."]}}, "dielectric_response": {"method": "Perturbation theory in r²SCAN+rVV10 by our DFT code, on one shifted k-point, with the ions' part from the harmonic modes at Γ. One soft mode can dominate that part in a cell.", "known_error": "These weren't checked against measurements, and defect levels in a quenched cell's gap can inflate them. In 99 chalcogenide cells the electronic constant was a median 6% above that of a method in VASP, and the static one 9%. In this cell, the program warned that the k-points may be too few for this response.", "electronic_dielectric_constant": 10.2, "static_dielectric_constant": 21.3, "mean_born_charges_e": {"Ge": 2.34, "S": -2.08, "Sb": 1.52}}, "run_times": ["r²SCAN+rVV10 relaxation, perturbation theory with a field and Allen–Feldman sums in our DFT code (104 atoms): 810 s on 16 vCPUs (AMD EPYC)."]}